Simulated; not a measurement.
{"step": "Al(CH3)2Cl* → Al(CH3)Cl* + CH3*", "covered_by": "tmm*, 2 in the cell, or 1.9 a nm²", "abbreviations": {"tmm": "trimethylenemethane, C4H6"}, "face": "RuAl(100)", "about": "Part of a network of reactions for the thermal atomic layer deposition of RuAl on itself. The slab was cut from the crystal at rev-vdW-DF2's lattice (a = 2.993 Å), and is 8.8 Å thick, with its lowest 57% of atoms held and Al outermost. In rev-vdW-DF2 it had the lowest surface energy of 8 endings of 5 low-index faces that aren't polar, each in its smallest cell, at chemical potentials midway between those of the film's equilibria with its two neighbouring solids. In rev-vdW-DF2's tests of this slab with Cl, CO and an adatom, a finer k-mesh than the energies' moved an energy of adsorption by up to 0.02 eV (0.9%), a wider cell (where the site was the same) by 0.02 eV (0.9%), and more held layers by 0.02 eV (1.2%), where the percentages are of those energies' mean size.", "method": "Plane-wave PAW DFT in our DFT code. rev-vdW-DF2 made the structures and vibrations, from starts that learned potentials proposed, and r²SCAN+rVV10, optB88-vdW and RPBE are single points on those structures. optB88-vdW is close kin to rev-vdW-DF2, so their agreement shows little. RPBE has no dispersion, so it binds large fragments too weakly, to the slab and to each other. A star marks what is adsorbed. Energies are electronic, with no zero-point energy unless they say so. PET-MAD ran with D3 dispersion. The slab is Al48Ru36, with its lowest 48 atoms held, in a cell of 1.07 nm² by 27.5 Å, with a dipole correction. Its k-mesh is 2×2 shifted for structures and 3×3 for energies, which are extrapolated from a Gaussian smearing of 0.2 eV. Each energy had a search for lower electronic states. rev-vdW-DF2's also tested for a magnet, and the other methods have spin only where it found one. In a bond or a structure the slab's atoms are marked (s) and the layer's (l), and z is from the slab's highest atom under the layer alone. Atoms count as bonded within 1.22 times the sum of their covalent radii plus 0.1 Å, and hollows of different stacking aren't told apart. Wavenumbers are with the slab held still, so by the reduced mass the stretch of a bond to one of its atoms is too low, by up to about half where that atom is much the lighter. The layer is held still too, so the stretch of a heavy atom's bond to one of its light atoms can be several times too low. The layer's copies are spectators, and whatever the equation names is added to them. Every structure has that same count, which stay whole on the slab but are arranged anew, and its energy is taken against the layer alone, as its own search arranged it, which needn't be the lowest way. What is added can squeeze the spectators into the rest of a small cell, which can cost more than on a wide face at this coverage. Only a metal atom that is added, bare or in a complex, may bond to spectators, and not if one of its ligands is their like. Any other bond to one counts as another species, and so as another step. Whether such a layer would form, or last at a process's temperature, isn't tested here. Each reactant and product is at its lowest found, in a cell of its own with the whole layer. But Al(CH3)2Cl* was sought by landing the free molecule, so a lower form may lie behind a barrier. A path may pass through such a form, and the values still count from the given one.", "the_layer_alone_in_rev-vdW-DF2": {"copies_by_their_bonds": {"C to 1 Al (×3)": 2}}, "search": "The learned potential PET-MAD began 18 scans and 40 guesses with the bonds half made, tried tops in 64 further arrangements of the spectators, and refined the lowest. DFT tried 3 of its lowest paths, and a lower one may exist. Moves between sites, of the spectators too, are taken to be faster than the step.", "known_errors": ["Against 15 barriers of small molecules on Ru, Rh, Ir and NiAl, derived from measurements (three are those of functionals that match molecular beams, one of them RPBE), the mean absolute error was 0.41 eV (46% of the mean size) in rev-vdW-DF2, 0.50 (55%) in r²SCAN+rVV10, 0.35 (39%) in optB88-vdW and 0.16 (18%) in RPBE. On average rev-vdW-DF2 put the 7 from the gas 0.56 eV (77%) too low, the 5 splittings on the surface 0.29 eV (31%) too low and the 3 recombinations 0.28 eV (22%) too high. In rev-vdW-DF2, 29 differences between them of over 0.2 eV (0.87 on average) were 58% off, and 86% had the right sign. So rev-vdW-DF2 missed our pass mark (0.2 eV and 25%, with differences under 50% off and 85% right in sign). RPBE met it. Trends between faces are barely tested. No measured case had a halogen, a precursor or a large ligand, or was on Mo or a silicide.", "In all 26 whole reactions that were checked against tabulated enthalpies (of metal halides, carbonyls and RuO₄), all four methods put the way from the gaseous precursor to the film too far uphill, by a mean 1.6 to 1.9 eV a molecule (47% to 57% of the mean size). Their spread doesn't show this error, and how it's shared among the steps is unknown.", "That check is of clean faces. Among spectators only two values were checked, water's binding among O on Ru and CO's barrier to burning among O on Rh (with 0.44 of a layer, against the measured 0.5), and the mean absolute error was 0.18 eV (20% of the mean size) in rev-vdW-DF2, 0.33 (37%) in r²SCAN+rVV10, 0.18 (21%) in optB88-vdW and 0.27 (30%) in RPBE. These are too few for a pass.", "A lower arrangement may exist. A fragment that is no step's reactant has seldom had such a start.", "Of 161 random states and tops on covered faces, a search twice as long from another seed found one lower by over 0.1 eV for 29 (18%), by 1.12 eV at most, and only a higher one for 25. It found one for 1 of the 2 that had none.", "In 14 random cases with no spin in the narrower cells, VASP's r²SCAN+rVV10 gave the saddles' heights over their two ends within 0.008 eV of this program's on average (1.0% of their mean size), and 0.04 eV at worst."], "outcome": "On the lowest proposed path DFT found no saddle, and its products relaxed straight back to the reactants. The path may rise further, so the barrier is a lower bound for it. The top is no stationary point: DFT relaxed it with its reacting coordinates held where PET-MAD's path was highest, and with springs on any other bond within the adsorbate that was about to part.", "top_above_the_reactants_eV": {"covered": {"r²SCAN+rVV10": 0.99, "optB88-vdW": 0.98, "RPBE": 1.19}, "clean": {"rev-vdW-DF2": 0.88, "r²SCAN+rVV10": 1.2, "optB88-vdW": 0.81, "RPBE": 0.79}}, "top_above_the_free_molecule_eV": {"covered": {"r²SCAN+rVV10": -1.02, "optB88-vdW": -0.86, "RPBE": 0.68, "signs": "differ, but only by RPBE's"}, "clean": {"rev-vdW-DF2": -0.9, "r²SCAN+rVV10": -0.75, "optB88-vdW": -0.98, "RPBE": -0.1}}, "entrance": "PET-MAD pressed the molecule through the layer onto the slab and lifted it off in several ways, and DFT relaxed only the highest point of the lowest one or two, with the height of its centre held and springs that keep its bonds from stretching far, which can raise it. A point whose layer then moved by over 0.8 Å is passed over, so the easiest way in may be lower. It lay 4.4 Å from the slab, and at -0.31 eV against the free molecule in rev-vdW-DF2. So no clear barrier over the gas was seen, but the potential may hide one further in.", "rates": {"about": "By transition-state theory, at kT/h over the highest in free energy of the top and the two sides, with no tunnelling, diffusion or count of equivalent paths. Where two fragments meet, a constant is per site, and is to be multiplied by both coverages. The adsorbate's atoms vibrate harmonically on a rigid slab, with imaginary modes and those under 50 cm⁻¹ raised to that, which understates the entropy of what is loosely bound. They leave out the layer's own vibrations and the entropy of its arrangements. The products apart have no energy here, so no rise to them is counted.", "°C": [200, 300, 400], "forward": {"rev-vdW-DF2_zero_point_change_to_the_top_eV": 0.0, "rev-vdW-DF2_prefactor_over_the_top_at_300_°C_per_s": "1.3e+12", "log10_rate_constant_per_s": {"rev-vdW-DF2": [1.9, 3.7, 4.9], "r²SCAN+rVV10": [1.6, 3.4, 4.7], "optB88-vdW": [1.6, 3.5, 4.7], "RPBE": [-0.6, 1.6, 3.2], "range": [2.5, 2.1, 1.7], "range_without_RPBE": [0.3, 0.3, 0.2]}}, "from_the_gas": {"about": "Of an ideal gas that is trapped at every collision, and then either leaves or takes this step, on 15 sites a nm². It assumes a free way to where the path begins, which may be a ready hole in the layer, so the real chance may be orders of magnitude lower.", "collisions_per_site_and_s_at_10_Pa": [8400.0, 7600.0, 7000.0], "log10_chance_per_collision_if_the_way_in_is_free": {"rev-vdW-DF2": [0.0, -0.3, -1.0], "r²SCAN+rVV10": [0.0, 0.0, -0.1], "optB88-vdW": [0.0, -0.2, -0.8], "RPBE": [-14.7, -13.3, -12.2], "range": [14.7, 13.3, 12.1], "range_without_RPBE": [0.0, 0.3, 0.9]}}}, "in_rev-vdW-DF2": {"apart": {"Al(CH3)2Cl*": "Al to 4 Al and 1 Ru; C to 1 Al; Cl to 1 Al", "CH3*": "C to 1 Al"}, "along_the_path": {"before": {"eV_against_the_top_on_the_structures_mesh": -0.17, "parting_Al1–C2_Å": 2.17, "bonded": "Al to 4 Al and 1 Ru; C to 1 Al; Cl to 1 Al"}, "top": {"eV_against_the_top_on_the_structures_mesh": 0.0, "parting_Al1–C2_Å": 2.76, "bonded": "Al to 4 Al and 1 Ru; C to 1 Al; Cl to 1 Al"}}, "at_the_top": {"bonds_to_the_slab_Å": {"Al1–Ru(s)": [2.55], "Al1–Al(s)": [2.72, 2.75, 2.79, 2.81], "C2–Al(s)": [2.06], "Cl10–Al(s)": [2.49]}, "own_bonds_Å": {"Al1–C6": 1.99, "Al1–Cl10": 2.29}, "bader_charge_e": -0.32, "bader_charges_e": {"Al1": 2.03, "C2": -0.7, "C6": -0.71, "Cl10": -0.85}, "work_function_eV": {"the_layer_alone": 3.76, "with_it": 3.95}, "wavenumbers_cm-1": "90 105 131 143 153 174 181 185 235 250 274 353 419 594 603 621 635 673 1179 1200 1379 1385 1395 1404 2887 2913 2962 2970 3010 3021", "to_the_nearest_spectators_Å": ["Al1–C(l) 2.63", "Cl10–H(l) 2.66"], "structure_Å": "Al1 0.00 0.00 1.47; C2 2.68 0.36 2.01; H3 2.00 0.07 2.82; H4 3.52 -0.36 2.08; H5 3.08 1.35 2.32; C6 0.07 -1.43 2.85; H7 0.25 -0.98 3.84; H8 -0.86 -2.01 2.92; H9 0.90 -2.14 2.67; Cl10 0.14 2.13 2.29; Ru(s) 0.01 0.03 -1.08; Al(s) 2.27 0.48 -0.01; Al(s) -2.25 -0.25 -0.03; Al(s) 0.42 -2.21 -0.22; Al(s) -0.38 2.25 -0.14; C(l) -2.52 0.42 2.11; H(l) 2.34 3.63 2.26"}}, "run_times": ["a search for a fragment's layers with the learned potential PET-MAD (144 atoms): 2,945 s on 16 vCPUs (AMD EPYC).", "anneals by molecular dynamics, and relaxations with a learned potential, and not DFT (104 atoms): 141 s on one shared H100.", "relaxations with a learned potential, and not DFT (104 atoms): 1 s on one shared H100.", "rev-vdW-DF2 relaxation of a slab in our DFT code, 5 runs (104 atoms): 65 to 111 s each on 16 vCPUs (AMD EPYC).", "rev-vdW-DF2 single point on a slab in our DFT code, with a search for lower electronic states, 3 runs (104 to 114 atoms): 30 to 699 s each on 16 vCPUs (AMD EPYC, Intel Xeon).", "a search for a fragment's poses with the learned potential PET-MAD (94 atoms): 673 s on 16 vCPUs (AMD EPYC).", "a search for a step's saddles with the learned potential PET-MAD, 2 runs (94 to 114 atoms): 1,567 to 2,066 s each on 16 vCPUs (AMD EPYC).", "a search for a fragment's poses among spectators with the learned potential PET-MAD (114 atoms): 630 s on 16 vCPUs (AMD EPYC).", "rev-vdW-DF2 search for a saddle and its ends in our DFT code, with the learned potential PET-MAD choosing the steps (114 atoms): 1,032 s on 16 vCPUs (Intel Xeon).", "r²SCAN+rVV10 single point on a slab in our DFT code, with a search for lower electronic states, 2 runs (104 to 114 atoms): 132 to 141 s each on 16 vCPUs (AMD EPYC).", "optB88-vdW single point on a slab in our DFT code, with a search for lower electronic states, 2 runs (104 to 114 atoms): 57 to 67 s each on 16 vCPUs (AMD EPYC, Intel Xeon).", "RPBE single point on a slab in our DFT code, with a search for lower electronic states, 2 runs (104 to 114 atoms): 49 to 55 s each on 16 vCPUs (AMD EPYC, Intel Xeon).", "rev-vdW-DF2 force constants of an adsorbate by finite differences in our DFT code, 2 runs (114 atoms): 579 to 679 s each on 16 vCPUs (Intel Xeon)."]}